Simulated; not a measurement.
{"formula": "Ba2IrO6", "space_group": "Fm-3m", "property": "band gap", "method": {"name": "HSE06, without phonons or spin–orbit coupling", "program": "dft", "known_error": "In our tests HSE06 and r²SCAN disagreed on which magnets are half-metals, as on Co₂MnSi and Co₂FeSi, and we have no test of one spin's gap against measurement."}, "notes": ["HSE06 exaggerates a metal's splitting of the spins, and can make a half-metal of one that really has no such gap, or no moments.", "The calculation keeps the crystal's symmetry, so it could miss a gap that needs orbitals or charges to order, or atoms to pair.", "Spin–orbit coupling, which is left out, can open a gap in a partly filled 4d or 5d shell.", "An atomic sphere holds only a third to three quarters of a 4d or 5d ion's spin.", "The remaining notes are on the crystal's structure and ground state.", "Without a U, r²SCAN can turn an insulating oxide or halide with moments into a metal.", "The magnetic orders were compared without spin–orbit coupling, which is strong on Ir, and can change which is lowest.", "r²SCAN can give a metal moments that are too large, or that the real one lacks, and can choose the wrong order."], "caution": "Some of these results are doubtful; see the notes after them.", "values": {"band_gap_eV": 0.0, "gap_of_one_spin_eV": 1.37, "sizes_of_the_largest_moments_within_atomic_spheres_μB": {"Ir": 0.41}}, "structure": {"cell": {"a": 8.176}, "sites": [["Ba", "8c", 0.25, 0.25, 0.25], ["Ir", "4a", 0, 0, 0], ["O", "24e", 0.2281, 0, 0]], "relaxed_in": "r²SCAN", "starting_structure": "a calculated one, made by putting other elements into a structure from the Materials Project or the Crystallography Open Database and relaxing it with the learned potential PET-OMat"}, "ground_state": {"method": "r²SCAN", "program": "dft", "energy_above_hull_meV_per_atom": 93, "band_gap_eV": 0.0, "band_gap_with_spin_orbit_eV": 0.0, "magnetic_order": "ferromagnetic"}, "notes_on_the_results": {"notes": ["It is a half-metal in HSE06: the minority spin has a gap of 1.37 eV, with the Fermi level about 1.1 eV above the gap's lower edge.", "HSE06's state is the lower of two that were found with the d or f orbitals filled differently, by 3 meV per atom.", "In r²SCAN it isn't a half-metal.", "The remaining notes are on the crystal's structure and ground state.", "Another structure of this formula, one from Alexandria in space group P6_3mc, lies 20 meV per atom below the crystal."]}, "run_times": {"this_property": ["HSE06 single point with band energies, 2 runs (9 atoms, 5×5×5 k-mesh, bands at 4 k-points, spin-polarised): 95 s to 2.7 min each on 16 vCPUs (AMD EPYC).", "PBEsol+U single point, 3 runs (9 atoms, 16 k-points, spin-polarised): 3 to 6 s each on 4 vCPUs (AMD EPYC), summing to 13 s.", "PBEsol+U search for the lowest filling of the orbitals (9 atoms, 16 k-points, spin-polarised, light settings): 29 s on 4 vCPUs (AMD EPYC).", "PBEsol+U single point (9 atoms, 16 k-points, spin-polarised): 6 s on 4 vCPUs (AMD EPYC).", "Together these used 72 vCPU-minutes."]}}